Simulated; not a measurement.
{"formula": "Zr3SnN", "space_group": "Cmcm", "property": "Bader charges", "method": {"name": "r²SCAN, with Bader's analysis of the density", "program": "our DFT code", "known_error": "In our tests on over 100 crystals, our DFT code's and VASP's mean charges of an element differed by 0.01 e in the median, and by about 0.3 e at most, in perchlorates, where our DFT code's match a calculation with all the electrons."}, "notes": ["Sites are numbered by element in the order of the structure's list, and are given only where an element's atoms differ by 0.05 e or more.", "A Bader charge is not an oxidation state: in a salt it's usually smaller, and in an alloy it also counts how the atoms share the space.", "Our own script averages the atoms' charges, and gives any maximum of the density on a bond between two like atoms of a non-metal or metalloid to those atoms.", "Electrons between the atoms, as in an electride, count as an atom's unless the density has a maximum there.", "The values leave out spin–orbit coupling."], "values": {"mean_charges_e": {"Zr": 1.23, "Sn": -1.72, "N": -1.97}, "charges_of_unlike_sites_e": {"Zr1": 1.15, "Zr2": 1.27}, "mean_basin_volumes_Å3": {"Zr": 16.4, "Sn": 30.0, "N": 12.8}}, "structure": {"cell": {"a": 3.47, "b": 11.777, "c": 8.99}, "sites": [["Zr", "4c", 0, 0.0429, 0.25], ["Zr", "8f", 0, 0.378, 0.0411], ["Sn", "4c", 0, 0.7476, 0.25], ["N", "4a", 0, 0, 0]], "relaxed_in": "r²SCAN", "starting_structure": "a calculated one from the Alexandria database"}, "ground_state": {"method": "r²SCAN", "program": "our DFT code", "energy_above_hull_meV_per_atom": 0, "magnetic_order": "none"}, "run_times": {"this_property": ["Our DFT code, r²SCAN single point with Bader charges (10 atoms, 576 k-points): 45 s on 4 vCPUs (AMD EPYC)."]}}